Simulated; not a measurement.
{"formula": "Co2HfSi", "space_group": "Cmcm", "property": "electric field gradients and quadrupole couplings", "method": {"name": "r²SCAN", "program": "dft", "known_error": "In our tests on 74 crystals, none a known magnet or with a U, 83 quadrupole couplings lay typically 10% from the measured ones, but small ones can be far off, and in four salts with nearly degenerate d orbitals Fe's Mössbauer splittings were mostly 1.6 to 3 times too large."}, "notes": ["The gradients are for atoms at rest. Vzz is the tensor's principal value of largest size. A coupling is the size of eQVzz/h, for the isotope's tabulated quadrupole moment Q (Stone, IAEA, INDC(NDS)-0833, 2021).", "Spin–orbit coupling is left out, which can move the gradients at and beside Hf. In our tests it moved some heavy elements' by next to nothing, and Bi's in Bi₂Se₃ by over half.", "The gradients are those of the magnetic state, whose order, uneven filling of the orbitals or slight distortion can give a site a gradient or an asymmetry that the structure's symmetry forbids. Where it makes a site's atoms differ, the largest is given. An NQR line leaves out the hyperfine field of that order, which would split it.", "The remaining notes are on the crystal's structure and ground state.", "r²SCAN puts the magnetic metals Cr, Fe and Co too low in energy beside many of their compounds, so one that has been made can seem unstable, most of all where that element is among its competing phases.", "r²SCAN can choose the wrong magnetic order, or give one to a crystal that really has none."], "caution": "Some of these results are doubtful; see the notes after them.", "values": {"sites": {"Co": {"Vzz_1e21_V_per_m2": 5.26, "asymmetry": 0.29, "Vzz_axis": "along a", "isotope": "59Co", "quadrupole_coupling_size_MHz": 53.4, "highest_NQR_line_MHz": 11.4}, "Hf": {"Vzz_1e21_V_per_m2": 9.14, "asymmetry": 0.8, "isotope": "177Hf", "quadrupole_coupling_size_MHz": 745, "highest_NQR_line_MHz": 149}, "Si": {"Vzz_1e21_V_per_m2": 2.5, "asymmetry": 0.07}}}, "structure": {"cell": {"a": 3.189, "b": 9.952, "c": 6.793}, "sites": [["Co", "8f", 0, 0.1405, 0.0478], ["Hf", "4c", 0, 0.4632, 0.25], ["Si", "4c", 0, 0.7382, 0.25]], "relaxed_in": "r²SCAN", "starting_structure": "a calculated one from the Alexandria database"}, "ground_state": {"method": "r²SCAN", "program": "dft", "energy_above_hull_meV_per_atom": 50, "magnetic_order": "antiferromagnetic"}, "notes_on_the_results": {"notes": ["By Löwdin's projections, Co's d orbitals hold 7.85 electrons, and dxy + dx²−y² − (dxz + dyz)/2 − dz² is +0.07, with z along the axis of Vzz. These counts move charge from anions to cations, so they compare only between sites with like neighbours, and to about 0.03 electron. A positive imbalance makes Vzz more positive, but uneven p orbitals, which aren't counted, often outweigh it.", "Where the asymmetry is near 1, Vzz's sign and axis say little.", "The remaining notes are on the crystal's structure and ground state.", "Calculated moments can open a gap as narrow as this crystal's in one that is really a metal, as r²SCAN's do in TaSe₂, though a real gap may also be wider."]}, "run_times": {"this_property": ["r²SCAN single point with electric field gradients (8 atoms, 864 k-points, spin-polarised): 71 s on 16 vCPUs (AMD EPYC).", "r²SCAN single point (8 atoms, 864 k-points, spin-polarised): 52 s on 16 vCPUs (AMD EPYC).", "Together these used 33 vCPU-minutes."]}}